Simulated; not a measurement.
{"molecule": "Hf(tBu)(OMe)3", "what": "How (tert-butyl)trimethoxohafnium ionises, takes up an electron and breaks into ions, in the gas", "formula": "C7H18HfO3", "ligands": {"tBu": "tert-butyl", "OMe": "methoxo"}, "about": "Each species is calculated as one molecule in vacuum, in its lowest form found. Molecules are chosen to fill series, and some have never been made.", "series": ["The ions of M(tBu)(OMe)3, in the gas", "The ions of Hf(OMe)3X, in the gas", "Ions by the loss of tBu from M(tBu)(OMe)3, in the gas", "Ions by the loss of X from Hf(OMe)3X, in the gas", "Ions by the loss of OMe from M(tBu)(OMe)3, in the gas", "Ions by the loss of OMe from Hf(OMe)3X, in the gas"], "method": {"program": "PySCF 2.15.1, with density fitting. Our own code converges most of its orbitals, by direct minimisation, moves the atoms, and does some of its sums in a faster order.", "structures": "Relaxed in ωB97X-D3(BJ) and def2-TZVP (def2-SVP on C and H past 12 atoms), with core potentials beyond Kr, and with diffuse s and p functions for an anion. Differences of its forces gave the harmonic vibrations. Hirshfeld's charges and spins rest on spherical, spin-restricted Hartree–Fock atoms in their ground configurations, with fractional fillings.", "search": "A neutral's shapes, conformers and spins were searched with the learned potential OrbMol-v2, and then with DFT. Each ion was relaxed in its likely spins, first in def2-SVP, from the neutral's structure, from forms that the potential proposed and, with up to 8 atoms, from stretched and bent ones. It's the lowest form that any start reached, even if its bonds changed. Other isomers weren't searched for, and may lie lower.", "energies": "Differences of single points on those structures, with all electrons and scalar relativity (X2C), in x2c-TZVPPall with diffuse s, p and d functions (on H, x2c-TZVPall with a diffuse s). Each electronic state is the lowest found in ωB97X-D3(BJ), and the other methods start from it. Open shells are unrestricted, and so is a singlet where that was found to lower it. The main method is ωB97M-V, whose VV10 term is added after convergence, and B2GP-PLYP is a double hybrid. Each species has the spin that is lowest in ωB97M-V, unless all three other functionals put another lower. PBE0, and r²SCAN more so, tend to spread a hole or an extra electron too widely, which makes such ions too stable. An anion counts only if it holds its electron, in ωB97M-V and at its own structure, since the energy of one that doesn't depends on the basis.", "shared_terms": "Every method's value includes the same spin–orbit shift, from two-component X2C with Boettger's screening, in a split-valence basis, with 30% exact and 70% non-collinear Slater exchange, whose spin part is scaled where a transition metal's spin would otherwise change. In tests that scaling itself lowered a state by up to 0.14 eV (2% of an ionisation energy), and which states had it isn't recorded. The shift can also miss much of a degenerate level's lowering, which matters most in small radicals of heavy metals. Adiabatic values and thresholds are for 0 K, with the same unscaled zero-point energies. Vertical ones have none. An affinity is positive where the anion lies below the neutral.", "neutrals_whose_search_was_refined_in_PBE0-D3(BJ)_in_dft": ["Hf(tBu)(OMe)3", "Hf(OMe)3", "tBu", "OCH3"]}, "checks_against_measurements": ["On 24 measured vertical ionisation energies of transition metals' compounds (d⁰ and d¹⁰ halides and oxides, metallocenes and two carbonyls), ωB97M-V is off by a mean of 0.22 eV (2.3%), which passes the limit of 5% that was set beforehand, as do its trends. It had no case like this one, so this counts as unchecked.", "On 23 measured adiabatic ionisation energies of transition metals' compounds (small oxides, carbonyls, Cp compounds and three monofluorides), ωB97M-V is off by a mean of 0.22 eV (2.9%), which passes the limit of 5% that was set beforehand, as do its trends. It had no case like this one, so this counts as unchecked.", "On 16 measured thresholds of dissociative ionisation (of halomethanes, three hydrides and three carbonyls), ωB97M-V is off by a mean of 0.25 eV (2.1%), which passes the limit of 3% that was set beforehand, as do its trends. It had no case like this one, so this counts as unchecked.", "Vertical affinities and the other thresholds have no check of their own."], "check_of_the_search": "120 of these molecules, of up to 25 atoms, were drawn at random and calculated again from other starts, with twice the search. Of 63 main-group ones, 59 kept their ionisation energies and adiabatic affinity within 0.05 eV (about 0.5% of an ionisation energy), and in 1 a value changed by over 0.2 eV or only one search found the ion. Of 57 with a transition metal, 54 kept their ionisation energies and adiabatic affinity within 0.05 eV (about 0.5% of an ionisation energy), and in none a value changed by over 0.2 eV or only one search found the ion.", "check_in_a_second_code": "Psi4 1.11 repeated ωB97M-V's single points for 56 small molecules drawn at random, from its own first guess and with no search for the electronic state. Of 99 adiabatic ionisation energies and affinities, 88 agree within 0.02 eV (about 0.2% of an ionisation energy, or 1% of an affinity), and 9 differ by over 0.1 eV. In 8 of those Psi4's total energies are the higher, as they would be if it stopped in a higher state. The median difference is 0.3 meV. ", "ionisation": {"vertical_ionisation_energy": {"eV": {"ωB97M-V": 7.83, "PBE0-D3(BJ)": 7.65, "r²SCAN-D4": 7.49, "B2GP-PLYP-D3(BJ)": 7.73}, "agreement": "They agree on its sign, and span 0.34 eV (4% of ωB97M-V's).", "of_which_eV": {"spin–orbit": 0.0}}, "adiabatic_ionisation_energy": {"eV": {"ωB97M-V": 7.0, "PBE0-D3(BJ)": 6.83, "r²SCAN-D4": 6.7, "B2GP-PLYP-D3(BJ)": 6.92}, "agreement": "They agree on its sign, and span 0.30 eV (4% of ωB97M-V's).", "of_which_eV": {"zero-point": -0.01, "spin–orbit": -0.01}}, "the_ion's_relaxation_from_the_neutral's_structure_in_ωB97M-V_eV": -0.82, "the_orbital_that_is_emptied_in_ωB97M-V": {"percent_on": {"C 2p": 56, "H 1s": 17, "Hf 5d": 13, "Hf 6s": 5}, "rms_radius_Å": 1.8, "without_that_electron_it_is_a": "doublet"}}, "attachment": {"notes": ["At the neutral's structure, Hf(tBu)(OMe)3⁻ isn't bound in these calculations, so no vertical affinity is given.", "No form of Hf(tBu)(OMe)3⁻ was found that holds its electron and lies less than 1 eV above Hf(tBu)(OMe)3, in ωB97X-D3(BJ) and without zero-point energy."]}, "breaking": {"a_threshold_is": "The least energy that an electron has to bring, for two parts at rest in their lowest forms. An ion can appear later than that, since no barrier or rate of breaking is calculated, and attachment happens only at the molecule's resonances, which aren't calculated either. A negative threshold means that the step gives out energy. To break a bond into neutrals or an ion pair, an electron usually has to excite the molecule first, which can take several eV more than the energy given. Only the breaks that are listed were calculated, and another, such as one within a ligand or the loss of H2 or HX, may need less.", "breaks": [{"parts": [{"species": "Hf(OMe)3", "name": "trimethoxohafnium", "spins": {"Hf(OMe)3": "doublet", "Hf(OMe)3⁺": "singlet", "Hf(OMe)3⁻": "singlet"}, "in_ωB97M-V_eV": {"adiabatic ionisation energy": 5.93, "adiabatic electron affinity": 0.34}}, {"species": "tBu", "name": "tert-butyl radical", "spins": {"tBu": "doublet", "tBu⁺": "singlet", "tBu⁻": "singlet"}, "in_ωB97M-V_eV": {"adiabatic ionisation energy": 6.61, "adiabatic electron affinity": -0.14}}], "thresholds": [{"bond dissociation energy at 0 K": "Hf(tBu)(OMe)3 → Hf(OMe)3 + tBu", "eV": {"ωB97M-V": 2.94, "PBE0-D3(BJ)": 2.73, "r²SCAN-D4": 2.61, "B2GP-PLYP-D3(BJ)": 2.96}, "agreement": "They agree on its sign, and span 0.35 eV (12% of ωB97M-V's).", "of_which_eV": {"zero-point": -0.09, "spin–orbit": 0.07}}, {"dissociative ionisation": "e⁻ + Hf(tBu)(OMe)3 → Hf(OMe)3⁺ + tBu + 2 e⁻", "eV": {"ωB97M-V": 8.88, "PBE0-D3(BJ)": 8.7, "r²SCAN-D4": 8.6, "B2GP-PLYP-D3(BJ)": 8.85}, "agreement": "They agree on its sign, and span 0.28 eV (3% of ωB97M-V's).", "of_which_eV": {"zero-point": -0.03, "spin–orbit": 0.03}, "dissociation_energy_of_Hf(tBu)(OMe)3⁺_into_these_in_ωB97M-V_eV": 1.88}, {"dissociative ionisation": "e⁻ + Hf(tBu)(OMe)3 → Hf(OMe)3 + tBu⁺ + 2 e⁻", "eV": {"ωB97M-V": 9.56, "PBE0-D3(BJ)": 9.48, "r²SCAN-D4": 9.39, "B2GP-PLYP-D3(BJ)": 9.67}, "agreement": "They agree on its sign, and span 0.28 eV (3% of ωB97M-V's).", "of_which_eV": {"zero-point": -0.08, "spin–orbit": 0.07}, "dissociation_energy_of_Hf(tBu)(OMe)3⁺_into_these_in_ωB97M-V_eV": 2.56}, {"dissociative attachment": "e⁻ + Hf(tBu)(OMe)3 → Hf(OMe)3⁻ + tBu", "eV": {"ωB97M-V": 2.61, "PBE0-D3(BJ)": 2.45, "r²SCAN-D4": 2.39, "B2GP-PLYP-D3(BJ)": 2.59}, "agreement": "They agree on its sign, and span 0.22 eV (8% of ωB97M-V's).", "of_which_eV": {"zero-point": -0.15, "spin–orbit": 0.07}}, {"dissociative attachment": "e⁻ + Hf(tBu)(OMe)3 → Hf(OMe)3 + tBu⁻", "eV": {"ωB97M-V": 3.08, "PBE0-D3(BJ)": 2.98, "r²SCAN-D4": 2.84, "B2GP-PLYP-D3(BJ)": 3.1}, "agreement": "They agree on its sign, and span 0.26 eV (8% of ωB97M-V's).", "of_which_eV": {"zero-point": -0.15, "spin–orbit": 0.07}}, {"ion pair": "e⁻ + Hf(tBu)(OMe)3 → Hf(OMe)3⁺ + tBu⁻ + e⁻", "eV": {"ωB97M-V": 9.02, "PBE0-D3(BJ)": 8.95, "r²SCAN-D4": 8.83, "B2GP-PLYP-D3(BJ)": 9.0}, "agreement": "They agree on its sign, and span 0.19 eV (2% of ωB97M-V's).", "of_which_eV": {"zero-point": -0.1, "spin–orbit": 0.03}}]}, {"parts": [{"species": "Hf(tBu)(OMe)2", "name": "(tert-butyl)dimethoxohafnium", "spins": {"Hf(tBu)(OMe)2": "doublet", "Hf(tBu)(OMe)2⁺": "singlet", "Hf(tBu)(OMe)2⁻": "singlet"}, "in_ωB97M-V_eV": {"adiabatic ionisation energy": 5.43, "adiabatic electron affinity": 0.37}}, {"species": "OCH3", "name": "methoxy radical", "spins": {"OCH3": "doublet", "OCH3⁺": "singlet", "OCH3⁻": "singlet"}, "in_ωB97M-V_eV": {"adiabatic ionisation energy, to OCH3⁺ (rearranged)": 7.17, "adiabatic electron affinity": 1.46}, "notes": ["OCH3⁺ has 1 stretched or broken C–H bond (1.89 Å) and 1 new O–H contact at a bonding distance (0.98 Å).", "In the search's def2-SVP, the lowest form with the neutral's bonds is a triplet 3.5 eV higher, which may not be a minimum."]}], "thresholds": [{"bond dissociation energy at 0 K": "Hf(tBu)(OMe)3 → Hf(tBu)(OMe)2 + OCH3", "eV": {"ωB97M-V": 5.39, "PBE0-D3(BJ)": 5.14, "r²SCAN-D4": 5.11, "B2GP-PLYP-D3(BJ)": 5.47}, "agreement": "They agree on its sign, and span 0.36 eV (7% of ωB97M-V's).", "of_which_eV": {"zero-point": -0.14, "spin–orbit": 0.03}}, {"dissociative ionisation": "e⁻ + Hf(tBu)(OMe)3 → Hf(tBu)(OMe)2⁺ + OCH3 + 2 e⁻", "eV": {"ωB97M-V": 10.82, "PBE0-D3(BJ)": 10.6, "r²SCAN-D4": 10.58, "B2GP-PLYP-D3(BJ)": 10.86}, "agreement": "They agree on its sign, and span 0.28 eV (3% of ωB97M-V's).", "of_which_eV": {"zero-point": -0.08, "spin–orbit": 0.01}, "dissociation_energy_of_Hf(tBu)(OMe)3⁺_into_these_in_ωB97M-V_eV": 3.82}, {"dissociative ionisation": "e⁻ + Hf(tBu)(OMe)3 → Hf(tBu)(OMe)2 + OCH3⁺ (rearranged) + 2 e⁻", "eV": {"ωB97M-V": 12.56, "PBE0-D3(BJ)": 12.5, "r²SCAN-D4": 12.55, "B2GP-PLYP-D3(BJ)": 12.65}, "agreement": "They agree on its sign, and span 0.15 eV (1% of ωB97M-V's).", "of_which_eV": {"zero-point": -0.03, "spin–orbit": 0.03}, "dissociation_energy_of_Hf(tBu)(OMe)3⁺_into_these_in_ωB97M-V_eV": 5.56}, {"dissociative attachment": "e⁻ + Hf(tBu)(OMe)3 → Hf(tBu)(OMe)2⁻ + OCH3", "eV": {"ωB97M-V": 5.02, "PBE0-D3(BJ)": 4.89, "r²SCAN-D4": 4.93, "B2GP-PLYP-D3(BJ)": 5.08}, "agreement": "They agree on its sign, and span 0.19 eV (4% of ωB97M-V's).", "of_which_eV": {"zero-point": -0.19, "spin–orbit": 0.07}}, {"dissociative attachment": "e⁻ + Hf(tBu)(OMe)3 → Hf(tBu)(OMe)2 + OCH3⁻", "eV": {"ωB97M-V": 3.93, "PBE0-D3(BJ)": 3.76, "r²SCAN-D4": 3.72, "B2GP-PLYP-D3(BJ)": 3.97}, "agreement": "They agree on its sign, and span 0.25 eV (6% of ωB97M-V's).", "of_which_eV": {"zero-point": -0.17, "spin–orbit": 0.03}}, {"ion pair": "e⁻ + Hf(tBu)(OMe)3 → Hf(tBu)(OMe)2⁺ + OCH3⁻ + e⁻", "eV": {"ωB97M-V": 9.36, "PBE0-D3(BJ)": 9.22, "r²SCAN-D4": 9.19, "B2GP-PLYP-D3(BJ)": 9.36}, "agreement": "They agree on its sign, and span 0.17 eV (2% of ωB97M-V's).", "of_which_eV": {"zero-point": -0.11, "spin–orbit": 0.01}}]}], "notes": ["In ωB97M-V the lowest dissociative ionisation here is e⁻ + Hf(tBu)(OMe)3 → Hf(OMe)3⁺ + tBu + 2 e⁻, at 8.88 eV. It's the lowest in the other methods too.", "In ωB97M-V the lowest dissociative attachment here is e⁻ + Hf(tBu)(OMe)3 → Hf(OMe)3⁻ + tBu, at 2.61 eV. It's the lowest in the other methods too."]}, "structures": [{"species": "Hf(tBu)(OMe)3", "spin": "singlet", "in_ωB97X-D3(BJ)": {"parts": [{"part": "Hf", "count": 1, "Hirshfeld_charge_e": 0.81}, {"part": "tBu", "count": 1, "distances_Å": {"Hf–C": 2.232}, "Hirshfeld_charge_e": -0.18}, {"part": "OMe", "count": 3, "distances_Å": {"Hf–O": 1.93}, "Hirshfeld_charge_e": -0.21}], "angles_degrees": {"C–Hf–O": [104], "O–Hf–O": [114]}, "zero_point_energy_eV": 6.659, "atoms_Å": "Hf 0.000 0.000 0.000; C 2.867 0.381 1.076; C 2.150 -0.586 0.126; C 2.766 -0.505 -1.276; C 2.241 -2.020 0.662; H 3.943 0.130 1.171; H 2.438 0.352 2.093; H 2.809 1.425 0.721; H 2.262 -1.184 -1.986; H 3.838 -0.787 -1.263; H 2.705 0.516 -1.693; H 3.296 -2.354 0.744; H 1.724 -2.739 0.003; H 1.795 -2.112 1.668; C -0.011 3.098 -1.200; O 0.045 1.798 -0.699; H -0.419 3.795 -0.446; H -0.653 3.149 -2.098; H 0.998 3.449 -1.480; C -1.399 -2.206 -2.054; O -0.770 -1.300 -1.200; H -2.243 -2.706 -1.547; H -1.788 -1.697 -2.953; H -0.687 -2.984 -2.382; C -1.153 -0.212 3.109; O -0.627 -0.133 1.820; H -1.905 -1.018 3.179; H -1.637 0.738 3.398; H -0.353 -0.425 3.841"}}, {"species": "Hf(tBu)(OMe)3⁺", "spin": "doublet", "⟨S²⟩_in_ωB97M-V": 0.75, "starts_relaxed": {"by the learned potential": 36, "by DFT": 2}, "in_ωB97X-D3(BJ)": {"parts": [{"part": "Hf", "count": 1, "Hirshfeld_charge_e": 0.88, "Hirshfeld_spin": 0.16}, {"part": "tBu", "count": 1, "distances_Å": {"Hf–C": 2.422}, "Hirshfeld_charge_e": 0.49, "Hirshfeld_spin": 0.83}, {"part": "OMe", "count": 3, "distances_Å": {"Hf–O": 1.895}, "Hirshfeld_charge_e": -0.12, "Hirshfeld_spin": 0.01}], "angles_degrees": {"C–Hf–O": [105, 106], "O–Hf–O": [113]}, "zero_point_energy_eV": 6.652, "atoms_Å": "Hf 0.000 0.000 0.000; C 2.770 0.102 1.133; C 2.236 -0.917 0.164; C 2.558 -0.750 -1.297; C 1.902 -2.290 0.674; H 3.838 -0.124 1.327; H 2.261 0.065 2.110; H 2.738 1.129 0.734; H 1.964 -1.416 -1.942; H 3.623 -1.016 -1.454; H 2.454 0.293 -1.642; H 2.840 -2.877 0.745; H 1.241 -2.847 -0.010; H 1.462 -2.271 1.683; C 0.081 3.126 -1.037; O 0.194 1.786 -0.603; H -0.532 3.177 -1.950; H 1.082 3.528 -1.255; H -0.387 3.739 -0.251; C -1.798 -1.782 -2.107; O -0.912 -1.109 -1.235; H -2.632 -2.217 -1.535; H -2.197 -1.080 -2.854; H -1.260 -2.590 -2.627; C -1.429 -0.095 2.966; O -0.698 -0.119 1.756; H -0.806 -0.495 3.780; H -2.335 -0.712 2.871; H -1.718 0.939 3.211"}}], "run_times": ["ωB97X-D3(BJ) relaxations of a neutral species, with its vibrations, and its single points in four functionals and with spin–orbit coupling, and its ions at that structure, its Hartree–Fock orbitals and its dipole in small fields, in PySCF, 2 runs (24 to 29 atoms): 1,207 to 1,953 s each on 16 vCPUs (AMD EPYC).", "search over the ions' shapes, conformers and spins, with the learned potential OrbMol-v2, 5 runs (5 to 29 atoms): 34 to 242 s each on 4 vCPUs (AMD EPYC).", "ωB97X-D3(BJ) relaxations of a cation, with its vibrations, and its single points in four functionals and with spin–orbit coupling, in PySCF, 2 runs (24 to 29 atoms): 845 to 2,423 s each on 16 vCPUs (AMD EPYC, Intel Xeon).", "ωB97X-D3(BJ) relaxations of an anion, in PySCF (29 atoms): 1,454 s on 16 vCPUs (AMD EPYC).", "ωB97X-D3(BJ) relaxations of a neutral species, with its vibrations, and its single points in four functionals and with spin–orbit coupling, and its ions at that structure, its Hartree–Fock orbitals and its dipole in small fields, in PySCF (16 atoms): 1,121 s on 8 vCPUs (AMD EPYC).", "ωB97X-D3(BJ) relaxations of a cation, with its vibrations, and its single points in four functionals and with spin–orbit coupling, in PySCF (16 atoms): 555 s on 8 vCPUs (AMD EPYC).", "ωB97X-D3(BJ) relaxations of an anion, with its vibrations, and its single points in four functionals and with spin–orbit coupling, in PySCF (16 atoms): 1,238 s on 8 vCPUs (AMD EPYC).", "ωB97X-D3(BJ) relaxations of a neutral species, with its vibrations, and its single points in four functionals and with spin–orbit coupling, and its ions at that structure, its Hartree–Fock orbitals and its dipole in small fields, in PySCF, 2 runs (5 to 13 atoms): 64 to 315 s each on 4 vCPUs (AMD EPYC).", "ωB97X-D3(BJ) relaxations of a cation, with its vibrations, and its single points in four functionals and with spin–orbit coupling, in PySCF, 2 runs (5 to 13 atoms): 71 to 149 s each on 4 vCPUs (AMD EPYC).", "ωB97X-D3(BJ) relaxations of an anion, with its vibrations, and its single points in four functionals and with spin–orbit coupling, in PySCF, 2 runs (5 to 13 atoms): 70 to 297 s each on 4 vCPUs (AMD EPYC).", "search over shapes, conformers and spins, with the learned potential OrbMol-v2 (24 atoms): 72 s on 4 vCPUs (AMD EPYC).", "ωB97X-D3(BJ) relaxations of an anion, with its vibrations, and its single points in four functionals and with spin–orbit coupling, in PySCF (24 atoms): 1,094 s on 16 vCPUs (AMD EPYC)."]}